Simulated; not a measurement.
{"formula": "Cu2(PO4)(OH)", "space_group": "P2_1/c", "property": "relaxed structure and formation energy", "method": {"name": "r²SCAN", "program": "dft", "known_error": "On oxides and halides in our tests, it missed measured formation enthalpies by 0.07 eV per atom and volumes by 1% on average. Its competing phases and elements may have used any of our builds. Put on one zero, their energies agreed within 0.13 meV per atom in nine of ten, but about one magnetic run in fifty ended in another state."}, "notes": ["The hull is built from a list of measured and predicted phases of these elements, in the same method. Most of those were relaxed by a learned potential and then loosely by DFT, which in a few left the potential's cell as it was.", "In our tests the cohesive energies of 22 transition metals missed by 0.4 eV per atom on average, and a compound carries its elements' errors in proportion.", "A label such as Cu1 counts that element's sites, in the structure's order.", "The formation energy is relative to fcc Cu, H₂ molecules, black P (measured enthalpies usually start from red P or else from white P, which lies higher) and O₂ molecules.", "Its gap is called direct or indirect in the zone of the magnetic cell, which is twice as large as the crystal's primitive cell and folds its bands.", "r²SCAN can choose the wrong magnetic order, or give one to a crystal that really has none."], "caution": "Some of these results are doubtful; see the notes after them.", "values": {"formation_energy_eV_per_atom": -1.471, "energy_above_hull_meV_per_atom": 3, "cohesive_energy_eV_per_atom": 4.55, "band_gap_eV": 1.17, "gap_is_direct": true, "least_direct_gap_eV": 1.17, "density_g_per_cm3": 4.01, "volume_Å3_per_atom": 11.0, "magnetic_order": "antiferromagnetic", "kind_of_order_is_decided_in_this_method": true, "net_moment_μB_per_formula_unit": 0.0, "dimensions_of_bonding": 3, "is_polar": false, "nearest_neighbours_Å": {"H–O": 0.97, "P–O": 1.52, "Cu–O": 1.92}, "neighbours": {"Cu1": "5 O at 1.92 to 2.12 Å", "Cu2": "6 O (4 at 1.95 to 1.97 and 2 at 2.37 to 2.44 Å) [CuO₆ octahedron, uneven bonds, angles 76 to 99°]", "H": "1 O at 0.97 Å, facing 1 O at 2.12 Å (O–H···O 121°)", "P": "4 O at 1.52 to 1.57 Å", "O1 and O2": "1 P at 1.56 to 1.57 Å and 2 Cu at 1.94 to 2.07 Å", "O3 and O5": "1 P at 1.52 to 1.53 Å and 2 Cu (1 at 2.00 to 2.12 and 1 at 2.37 to 2.44 Å)", "O4": "1 H at 0.97 Å and 3 Cu (1 at 1.92 and 2 at 1.97 Å)"}, "shortest_distances_of_other_pairs_Å": {"Cu–Cu": 2.94}, "lowest_mixture_of_other_formulas": [{"formula": "Cu9O2(PO4)4(OH)2", "space_group": "P-1", "share_of_atoms": 0.778, "formation_energy_eV_per_atom": -1.475, "structure_is_from": "the Materials Project"}, {"formula": "CuHPO4", "space_group": "R-3", "share_of_atoms": 0.156, "formation_energy_eV_per_atom": -1.654, "structure_is_from": "the Materials Project"}, {"formula": "H2O", "space_group": "Cmc2_1", "share_of_atoms": 0.067, "formation_energy_eV_per_atom": -1.045, "structure_is_from": "the Materials Project"}], "energy_above_that_mixture_meV_per_atom": 3}, "measured": ["Measured at 120 K: a = 5.875 Å, b = 8.362 Å, c = 9.970 Å and β = 126.11° (Belik et al., Journal of Solid State Chemistry, 2011; COD 1563123). The relaxed volume is 0.1% larger. In the measured cell, the relaxed fractional coordinates put every atom but H within 0.10 Å of its measured place, and every H within 0.20 Å. A measured place of H is often rough, above all where it was found with X-rays, which hardly see H and put it too near the atom that it is bonded to.", "Measured on Cu2PHO5 (Pnnm): band gap 3.2 eV (powder).", "Measured on Cu2PHO5 (Pnnm): band gap 3.43 eV (powder, diffuse reflectance).", "Measured on Cu2(PO4)(OH) (libethenite, Pnnm): density 3.93 g/cm³ (single crystal, calculated from unit cell, X-ray).", "Measured on Cu2(PO4)(OH) (libethenite, Pnnm): density 4 g/cm³.", "Measured on Cu2(PO4)(OH) (libethenite, Pnnm): density 3.97 g/cm³ (single crystal).", "Measured on Cu2PHO5 (Pnnm): formation enthalpy -1384 kJ/mol (powder, 298.15 K, acid-solution calorimetry in 5 N HCl).", "Measured on Cu2PHO5 (Pnnm): formation enthalpy -1384 kJ/mol, or -1.594 eV/atom (powder, 298.15 K, acid-solution calorimetry in 5 N HCl).", "Measured: volume 10.99 Å³/atom (120 K, diffraction)."], "structure": {"cell": {"a": 5.872, "b": 8.4, "c": 9.971, "beta": 126.35}, "sites": [["Cu", "4e", 0.1567, 0.1247, 0.1382], ["Cu", "4e", 0.2511, 0.0014, 0.5011], ["H", "4e", 0.4357, 0.2097, 0.4225], ["P", "4e", 0.2244, 0.7491, 0.2321], ["O", "4e", 0.0575, 0.6148, 0.6022], ["O", "4e", 0.1309, 0.5896, 0.1315], ["O", "4e", 0.1537, 0.7521, 0.8563], ["O", "4e", 0.3753, 0.103, 0.3761], ["O", "4e", 0.4573, 0.2261, 0.6775]], "relaxed_in": "r²SCAN", "before_relaxation": {"source": "a measured one from the Crystallography Open Database", "space_group": "P2_1/c", "cell": {"a": 5.875, "b": 8.362, "c": 9.97, "beta": 126.11}, "sites": [["Cu", "4e", 0.1512, 0.1249, 0.1381], ["Cu", "4e", 0.2497, 0, 0.5004], ["H", "4e", 0.4, 0.203, 0.417], ["P", "4e", 0.2269, 0.7488, 0.233], ["O", "4e", 0.0742, 0.6153, 0.6031], ["O", "4e", 0.1325, 0.5891, 0.1338], ["O", "4e", 0.1436, 0.7463, 0.851], ["O", "4e", 0.3743, 0.1031, 0.3764], ["O", "4e", 0.453, 0.2308, 0.6688]]}}, "notes_on_the_results": {"notes": ["DFT reaches this structure both by itself and after a learned potential has taken the relaxation's first steps. No distortion of lower symmetry was looked for, except any that an order of spins or orbitals brings, so the crystal may be unstable against one.", "Through its 5 O, Cu1 shares an edge with 1 Cu, and corners with 4 Cu (Cu–O–Cu 108 to 126°) and 4 P. Through its 6 O, Cu2 shares edges with 2 Cu, and corners with 4 Cu (Cu–O–Cu 108 to 126°) and 4 P. Through its 4 O, P shares corners with 8 Cu.", "Another structure of this formula, a measured one (COD 9004131) in space group Pnnm, lies 1 meV per atom above the crystal, which counts as a tie, and has nearly the same volume.", "The relaxed crystal is itself among the listed phases, one from the Materials Project, and the Materials Project or the COD lists a sample in its space group.", "Without a U, the gap in r²SCAN of a compound with moments on an open d shell can be several times too narrow."]}, "run_times": {"relaxation_and_ground_state": ["The learned potential PET-MAD, first guess at the structure, which DFT may not use (36 atoms): 21 s on 4 vCPUs (AMD EPYC).", "r²SCAN single point, 62 runs: from 10 s (36 atoms, 48 k-points, light settings) to 1.7 min (36 atoms, 120 k-points, spin-polarised) on 16 vCPUs, summing to 29 min.", "r²SCAN relaxation, 4 runs (spin-polarised): from 21 s (36 atoms, 24 k-points, 6 steps) to 75 s (36 atoms, 48 k-points, 6 steps) on 16 vCPUs (AMD EPYC), summing to 3.2 min.", "r²SCAN single point with band energies, 2 runs (72 atoms, 60 k-points, spin-polarised): 79 s (bands at 5 k-points) and 2.8 min (bands at 59 k-points) on 16 vCPUs (AMD EPYC).", "Together these used 9.6 vCPU-hours."]}}